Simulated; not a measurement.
{"formula": "HfZrAs", "space_group": "P-62m", "property": "electric field gradients and quadrupole couplings", "method": {"name": "r²SCAN", "program": "dft", "known_error": "In our tests on 74 crystals, 83 quadrupole couplings of various elements lay typically 10% from the measured ones, and within 25% four times in five, though small ones can be far off."}, "notes": ["The gradients are for atoms at rest. Vzz is the tensor's principal value of largest size. A coupling is the size of eQVzz/h, for the isotope's tabulated quadrupole moment Q (Stone, IAEA, INDC(NDS)-0833, 2021). A site's number counts its element's sites in the structure's order.", "Spin–orbit coupling is left out, which can move the gradients at and beside Hf. In our tests it moved some heavy elements' by next to nothing, and Bi's in Bi₂Se₃ by over half."], "caution": "Some of these results are doubtful; see the notes after them.", "values": {"sites": {"Hf": {"Vzz_1e21_V_per_m2": -2.31, "asymmetry": 0.34, "isotope": "177Hf", "quadrupole_coupling_size_MHz": 188, "highest_NQR_line_MHz": 39.8}, "Zr": {"Vzz_1e21_V_per_m2": -5.14, "asymmetry": 0.44, "isotope": "91Zr", "quadrupole_coupling_size_MHz": 21.9, "highest_NQR_line_MHz": 6.33}, "As1": {"Vzz_1e21_V_per_m2": -6.18, "asymmetry": 0.0, "Vzz_axis": "along c", "isotope": "75As", "quadrupole_coupling_size_MHz": 46.4, "highest_NQR_line_MHz": 23.2}, "As2": {"Vzz_1e21_V_per_m2": 0.13, "asymmetry": 0.0, "Vzz_axis": "along c", "isotope": "75As", "quadrupole_coupling_size_MHz": 0.957, "highest_NQR_line_MHz": 0.479}}}, "structure": {"cell": {"a": 7.273, "c": 3.812}, "sites": [["Hf", "3f", 0.254, 0, 0], ["Zr", "3g", 0.5904, 0, 0.5], ["As", "1b", 0, 0, 0.5], ["As", "2c", "1/3", "2/3", 0]], "relaxed_in": "r²SCAN", "starting_structure": "a calculated one from the Open Quantum Materials Database"}, "ground_state": {"method": "r²SCAN", "program": "dft", "energy_above_hull_meV_per_atom": 39, "magnetic_order": "none"}, "notes_on_the_results": {"notes": ["By Löwdin's projections, As1's p orbital along the axis of Vzz holds 1.24 electrons, and the two across it 1.23 each on average; As2's p orbital along the axis of Vzz holds 1.27 electrons, and the two across it 1.27 each on average. These counts move charge from anions to cations, so they compare only between sites with like neighbours, and to about 0.03 electron. In our tests an imbalance of under 0.2 electron followed the gradient poorly.", "At Hf and Zr, a coarser mesh of k-points may change the gradient by up to a quarter, or by 0.04 × 10²¹ V/m² where it is small.", "The remaining notes are on the crystal's structure and ground state.", "Another structure of this formula, one from Alexandria in space group Pnma, lies 23 meV per atom below the crystal.", "Spin–orbit coupling takes the ground state's density of states at the Fermi level from 0.47 to 0.62 per eV per atom. So large a change may come from a sharp peak, and is then unreliable."]}, "run_times": {"this_property": ["r²SCAN single point with electric field gradients (9 atoms, 3,024 k-points): 23 s on 16 vCPUs (AMD EPYC).", "r²SCAN single point with electric field gradients (9 atoms, 1,377 k-points): 59 s on 4 vCPUs (Intel Xeon).", "r²SCAN single point (9 atoms, 637 k-points): 42 s on 4 vCPUs (Intel Xeon).", "Together these used 13 vCPU-minutes."]}}